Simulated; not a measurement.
{"formula": "NaMo6Cl13", "space_group": "P-1", "property": "Bader charges", "method": {"name": "r²SCAN+U+rVV10 (U = 2.7 eV on Mo), with Bader's analysis of the density", "program": "our DFT code", "known_error": "In our tests on over 100 crystals, our DFT code's and VASP's mean charges of an element differed by 0.01 e in the median, and by about 0.3 e at most, in perchlorates, where our DFT code's match a calculation with all the electrons."}, "notes": ["Sites are numbered by element in the order of the structure's list, and are given only where an element's atoms differ by 0.05 e or more.", "A Bader charge is not an oxidation state: in a salt it's usually smaller, and in an alloy it also counts how the atoms share the space.", "Our own script averages the atoms' charges, and gives any maximum of the density on a bond between two like atoms of a non-metal or metalloid to those atoms.", "The remaining notes are on the crystal's structure and ground state.", "A U works against bonds between atoms of Mo or W, and favours moments in their place. There are such bonds in this crystal, whose energy above the hull may therefore be much too high, unless the competing phases have them too.", "In our tests on five chlorides and bromides, the gap in r²SCAN with a U was up to 1.5 eV too narrow."], "caution": "The crystal's structure or ground state is in some doubt; see the notes after the results.", "structure": {"cell": {"a": 8.853, "b": 8.976, "c": 13.871, "alpha": 96.46, "beta": 101.19, "gamma": 115.51}, "sites": [["Na", "2i", -0.007, 0.2386, 0.2761], ["Mo", "2i", 0.2935, 0.9913, 0.4361], ["Mo", "2i", 0.3081, 0.3789, 0.043], ["Mo", "2i", 0.3642, 0.5443, 0.9008], ["Mo", "2i", 0.3961, 0.7677, 0.4745], ["Mo", "2i", 0.4429, 0.0072, 0.6202], ["Mo", "2i", 0.4543, 0.3065, 0.913], ["Cl", "2i", 0.024, -0.0128, 0.3573], ["Cl", "2i", 0.0517, 0.2119, 0.0955], ["Cl", "2i", 0.1428, 0.2416, 0.8664], ["Cl", "2i", 0.1465, 0.7722, 0.5296], ["Cl", "2i", 0.1817, 0.5816, 0.7611], ["Cl", "2i", 0.2311, 0.616, 0.0306], ["Cl", "2i", 0.2614, 0.4626, 0.4348], ["Cl", "2i", 0.2561, 0.7631, 0.2978], ["Cl", "2i", 0.3444, 0.2158, 0.5759], ["Cl", "2i", 0.3765, 0.0316, 0.7916], ["Cl", "2i", 0.4036, 0.1542, 0.0525], ["Cl", "2i", 0.4576, 0.2072, 0.3465], ["Cl", "2i", 0.484, 0.5244, 0.218]], "relaxed_in": "r²SCAN+U+rVV10 (U = 2.7 eV on Mo)", "starting_structure": "a calculated one from the Materials Project"}, "values": {"mean_charges_e": {"Na": 0.89, "Mo": 1.13, "Cl": -0.59}, "charges_of_unlike_sites_e": {"Mo1": 1.17, "Mo2": 1.17, "Mo3": 1.16, "Mo4": 1.16, "Mo5": 1.06, "Mo6": 1.06, "Cl1": -0.66, "Cl2": -0.68, "Cl3": -0.52, "Cl4": -0.55, "Cl5": -0.67, "Cl6": -0.54, "Cl7": -0.67, "Cl8": -0.55, "Cl9": -0.52, "Cl10": -0.67, "Cl11": -0.54, "Cl12": -0.54, "Cl13": -0.54}, "mean_basin_volumes_Å3": {"Na": 9.6, "Mo": 13.1, "Cl": 29.0}}, "ground_state": {"method": "r²SCAN+U+rVV10", "program": "our DFT code", "energy_above_hull_meV_per_atom": 287, "magnetic_order": "none"}, "notes_on_the_results": {"notes": ["The basins leave out 2% of the cell, where the density is under 0.001 electrons per bohr³.", "The remaining notes are on the crystal's structure and ground state.", "The lowest calculated mixture of competing phases rests on the fitted energy of Mo, with which that metal's compounds are usually off by 0.1 eV for each of its atoms, and seldom by over 0.3. Alloys and other metal-rich compounds of Mo are left out in r²SCAN+U+rVV10, and one of them might lower the mixture."]}, "run_times": {"this_property": ["Our DFT code, r²SCAN+U+rVV10 single point with Bader charges (40 atoms, 48 k-points): 1.8 min on 16 vCPUs (AMD EPYC)."]}}